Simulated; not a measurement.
{"property": "core-level binding energies and their shifts (XPS)", "surface": "amorphous HfO₂ with 6.7 OH per nm²", "species": "hexyne (3-hexyne), adsorbed whole. Its C is near enough to the surface's Hf for a long or partial bond.", "structure_from": "r²SCAN+rVV10 in our DFT code relaxed it, after a search with a learned potential. It's the lowest structure found in which the adsorbate stays whole, and its reactions, which may lead lower, weren't searched for. In that functional it lies at -0.98 eV from the clean slab and the free adsorbate.", "series": ["Core levels after adsorption of hexyne on hydroxylated amorphous oxides, changing the oxide"], "slab": "The slab was cut from a glass that the learned potential PET-MAD-S 1.6 quenched from the melt, and that r²SCAN+rVV10 relaxed to zero stress. Its lower part is held, and carries three split water molecules. That potential placed the water, and annealed the slab, and r²SCAN+rVV10 then chose among several forms. Here its cell has 63 O, 28 Hf, 24 H and 6 C in all, on 1.19 nm², which makes 0.84 of the added species per nm². This is one patch of 1.2 nm² of one glass, whose sites differ from each other and from other patches'.", "definition": "A binding energy is the energy that takes one electron out of that atom's core shell, with the other electrons relaxed and the nuclei held, as in the main line of an X-ray photoelectron spectrum (XPS). It counts from the clean face's vacuum level, with the substrate's own lines held where they are on the clean face, as spectra are aligned in practice. A measured spectrum counts from the sample's Fermi level, and so lies several eV lower, so it's the distances between the lines here, the substrate's included, that compare with one. A shift is this line less the other, so that a positive one is a higher binding energy. Its initial-state part is the change in the depth of the shell's Kohn–Sham level without a hole, and its final-state part is the rest, which is negative where the hole is better screened. Satellites, multiplets and vibrations are left out.", "method": "Plane-wave PAW DFT in VASP 6.6.1, in r²SCAN, HSE06 and PBEsol, all on that one structure, with a cutoff of 450 eV, real-space projectors, Gaussian smearing of 0.05 eV, the Γ point, and the Coulomb kernel cut off across the vacuum. The PAW files are O, Hf_sv_GW, H and C. Each energy is the difference of two self-consistent total energies, with and without the hole (ΔSCF). The hole is spherical and has no spin, and the rest of the core is frozen. The runs have no spin. The electron leaves the slab. Our own classical correction turns the thin slab, with a hole in every cell, into a thick solid with one hole. It treats the hole as a charge in a layered dielectric (after Komsa and Pasquarello, Phys. Rev. Lett. 110, 095505, 2013), whose permittivity is the slab's own answer to a field in r²SCAN. With a hole the bands' fillings are held, with few or no empty bands, so VASP's warnings of too few bands and of their order are expected. The energy is minimised until a step gains under 3 meV, or for at most 16 steps (twice, if those still gain over 30), in PBEsol from the ground state's orbitals, and then in each other functional from the last one's. That aims at the state which grows out of the ground state, though where the hole pulls an empty level down, electrons can drift into it. Charges are Bader's, from critic2, and count the hole's own. They're only a rough guide to a shift, since a hole makes its atom's basin swell, and the border between two atoms of one element moves easily. So a species' gain of Bader electrons overstates what the hole draws from the slab, most of all where its atom is bonded to the surface. A bond here is a distance within about 0.4 Å of the sum of two covalent radii.", "scale": "The calculation gives only differences, so each functional is made to match one measured line of each element, which no shift depends on: C 1s at 290.84 eV in CH4 gas (as given by Wang and Chong, 2025); Hf 4f7/2 at 14.2 eV from the Fermi level in hafnium (as given by the X-Ray Data Booklet), with HSE06 made to match r²SCAN on HfCl4 gas instead; O 1s at 539.9 eV in H2O gas (as given by Ozaki et al., 2016). ", "known_errors": "Our lab check was on OH, water and small molecules on oxides, half of them on TiO₂. r²SCAN missed 14 measured shifts between two lines of one element in one sample by 0.30 eV on average, or 11% of their mean size (HSE06 by 0.31 eV and PBEsol by 0.29 eV), and by 1.1 at most, and had the right sign in 14 of the 14 of 0.2 eV or more. It missed 4 distances between lines of unlike elements by 0.34 eV on average, or 0.16% (HSE06 by 0.26 eV and PBEsol by 0.53 eV), and by 0.5 at most. That met our own marks. It had no case like this one, with such a species on this sort of substrate, so these values' errors may be larger. The scale of Hf is set in a metallic crystal, and carries over to other materials less well. On such scales r²SCAN's binding energies of gases were off from measurements by -0.1 to +0.1 eV for Sn, -1.2 to -0.3 eV for Ti, -1.1 to -0.3 eV for Cr, +0.3 to +0.4 eV for Fe and +0.2 to +0.9 eV for Co (at most 0.3%), and no other element was tested. A distance between such a line and another element's has that error too, and shifts between like compounds should be surer. On the molecules by which we chose the PAW files, r²SCAN's shifts differed on average from those of all-electron PySCF, whose whole core relaxes, by 0.05 eV for C (1%; 10 molecules; 0.03 eV in the final-state part alone), 0.04 eV for Hf (2%; 3 molecules; 0.25 eV in the final-state part alone) and 0.03 eV for O (2%; 8 molecules; 0.05 eV in the final-state part alone). In tests on a few insulators and semiconductors, a line moved by 0.03 eV on average and 0.16 at most with the holes twice as far apart, at the same coverage (21 holes, in PBEsol); by 0.03 eV on average and 0.10 at most with a thicker slab (9 holes, in PBEsol); by 0.01 eV on average and 0.08 at most with a finer k-mesh (15 holes, in PBEsol); by 0.03 eV on average and 0.13 at most with a cutoff of 600 eV and exact projectors (9 holes, in r²SCAN). Between our thin slabs of one compound, the distance of the substrate's own lines from each other varies by up to about 0.4 eV (0.7 in SrTiO₃). No shift of a surface species from a free molecule was checked against measurements, and such a one also has the error of the face's vacuum level. The lines are for this coverage, and include the field of the species in the other cells. In three PBEsol tests outside metals, a quarter of the coverage moved a line by 0.14 to 0.37 eV, or 14 to 27% of the species' change to the vacuum level. A line also depends on its structure: bonds 0.02 Å shorter moved one molecule's Hf 4f by 0.22 eV.", "substrate": {"about": "Its own lines are of a hole on one atom near the clean slab's middle, which is only 6 Å under its outermost atoms, moved by their initial-state shifts to the mean of that element's atoms there.", "binding_energy_eV": {"Hf 4f7/2": {"r²SCAN": 20.53, "HSE06": 20.5, "PBEsol": 20.19}, "O 1s": {"r²SCAN": 534.35, "HSE06": 534.35, "PBEsol": 534.51}}, "standard_deviation_of_those_atoms'_levels_in_r²SCAN_eV": {"Hf": 0.2, "O": 0.3}, "electronic_permittivity_in_the_slab's_middle_in_r²SCAN": 4.4, "change_of_the_vacuum_level_from_the_clean_face's_in_r²SCAN_eV": -0.15}, "lines": [{"line": "C 1s", "atom": "C1", "which_is": "C in hexyne (which has no bond to the surface), bonded to 2 H and 2 C", "atoms_like_it_with_itself": 2, "bond_lengths_ang": {"H": [1.1, 1.1], "C": [1.46, 1.53]}, "height_over_the_clean_face's_outermost_heavy_atom_ang": -0.1, "binding_energy_eV": {"r²SCAN": 290.17, "HSE06": 290.19, "PBEsol": 290.08}, "shifts": [{"from": "free hexyne's C bonded to 2 H and 2 C", "eV": {"r²SCAN": -1.12, "HSE06": -1.1, "PBEsol": -1.21}, "initial-state_part_in_r²SCAN_eV": 0.05, "final-state_part_in_r²SCAN_eV": -1.17}], "in_r²SCAN": {"bader_charge_without_and_with_the_hole_e": [0.14, -1.08], "species'_gain_of_bader_electrons_with_the_hole": 0.1, "range_of_the_like_atoms'_initial-state_shifts_from_this_one_eV": [0.0, 0.21], "correction_for_the_hole's_images_already_included_eV": 2.85}}, {"line": "C 1s", "atom": "C2", "which_is": "C in hexyne (which has no bond to the surface), bonded to 2 C", "atoms_like_it_with_itself": 2, "bond_lengths_ang": {"C": [1.21, 1.45]}, "height_over_the_clean_face's_outermost_heavy_atom_ang": -0.8, "binding_energy_eV": {"r²SCAN": 289.12, "HSE06": 289.24, "PBEsol": 289.14}, "shifts": [{"from": "free hexyne's C bonded to 2 C", "eV": {"r²SCAN": -0.68, "HSE06": -0.66, "PBEsol": -0.79}, "initial-state_part_in_r²SCAN_eV": 0.59, "final-state_part_in_r²SCAN_eV": -1.27}], "in_r²SCAN": {"bader_charge_without_and_with_the_hole_e": [null, -1.32], "species'_gain_of_bader_electrons_with_the_hole": 0.13, "correction_for_the_hole's_images_already_included_eV": 2.76}}, {"line": "C 1s", "atom": "C3", "which_is": "C in hexyne (which has no bond to the surface), bonded to 3 H and C", "atoms_like_it_with_itself": 2, "bond_lengths_ang": {"H": [1.09, 1.09, 1.09], "C": [1.53]}, "height_over_the_clean_face's_outermost_heavy_atom_ang": 0.3, "binding_energy_eV": {"r²SCAN": 289.47, "HSE06": 289.5, "PBEsol": 289.41}, "shifts": [{"from": "free hexyne's C bonded to 3 H and C", "eV": {"r²SCAN": -1.12, "HSE06": -1.11, "PBEsol": -1.2}, "initial-state_part_in_r²SCAN_eV": -0.05, "final-state_part_in_r²SCAN_eV": -1.07}], "in_r²SCAN": {"bader_charge_without_and_with_the_hole_e": [0.09, -1.09], "species'_gain_of_bader_electrons_with_the_hole": 0.08, "range_of_the_like_atoms'_initial-state_shifts_from_this_one_eV": [0.0, 0.28], "correction_for_the_hole's_images_already_included_eV": 2.9}}], "agreement_of_the_functionals": {"shifts_whose_sign_they_agree_on": 3, "shifts_whose_sign_they_disagree_on": 0, "their_mean_span": "0.11 eV, or 11% of the shifts' mean size"}, "structure": {"about": "In Å, with z along the outward normal. The atoms with lines are numbered, and the rest of the species and the slab's nearest atoms follow.", "cell_ang": [[11.045, 0.0, 0.0], [-0.301, 10.819, 0.0], [0.0, 0.0, 24.0]], "atoms": ["C1 0.00 0.00 0.00", "C2 0.16 2.56 -0.70", "C3 1.40 -0.53 0.32", "C -0.56 4.95 -0.41", "C 0.46 3.96 -0.98", "C 0.03 1.40 -0.41", "H -1.52 4.83 -0.91", "H -0.21 5.97 -0.57", "H -0.68 4.80 0.66", "H 1.46 4.18 -0.60", "H 0.50 4.08 -2.07", "H -0.65 -0.10 0.87", "H -0.47 -0.63 -0.76", "H 2.06 -0.44 -0.55", "H 1.35 -1.58 0.60", "H 1.85 0.03 1.14", "O -1.97 -2.32 -1.45", "H -2.65 -0.26 -1.57", "H 7.61 3.71 0.04", "O -0.62 5.61 -3.65", "H 3.81 5.11 -0.82", "H -2.93 -4.73 0.55", "O 3.43 -1.29 -2.57", "O -0.05 2.63 -4.15", "O 7.16 3.70 -0.80", "O -2.73 -4.62 -2.59", "O 2.06 4.07 -4.21", "O -2.52 0.68 -1.81", "Hf 1.33 6.07 -3.86", "O -0.67 -1.16 -3.57", "O 1.04 0.58 -3.09", "O 0.56 7.74 -2.80", "Hf -0.98 1.05 -3.21", "H -2.55 -2.84 -0.88", "O 2.88 5.96 -2.61", "O 4.47 4.51 -1.18", "O -3.67 -4.37 0.05", "H 4.91 0.82 -1.00", "H -2.81 -5.06 -3.51", "O -2.33 2.79 -3.28"]}, "run_times": ["the ground state of a slab in VASP, in PBEsol and then r²SCAN and then HSE06, with its answer to a field (121 atoms): 1,953 s on 16 vCPUs (AMD EPYC).", "a core hole of a slab in VASP, in PBEsol and then r²SCAN and then HSE06, 3 runs (121 atoms): 1,306 to 1,396 s each on 16 vCPUs (AMD EPYC)."]}